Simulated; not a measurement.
{"formula": "YInO3", "space_group": "P6_3/mmc", "property": "lattice thermal conductivity", "of": {"temperature_K": 300}, "method": {"name": "harmonic phonons by finite displacements in r²SCAN", "program": "Our DFT code for the forces and phonopy 4.13 for the interpolation, with our own scripts for the force constants and sums", "known_error": "In our tests of r²SCAN, 11 of 136 crystals with a measured structure had an imaginary mode, and in 7 crystals whose lowest mode was at 20i to 73i cm⁻¹, VASP's lay within 9 cm⁻¹ of it."}, "notes": ["Wavevectors q are in the reciprocal axes of the conventional cell.", "The remaining notes are on the crystal's structure and ground state.", "The gap in r²SCAN is typically 20 to 30% too narrow, by our tests."], "caution": "Some of these results are doubtful; see the notes after them.", "values": {"conductivity_W_per_m_K": null}, "structure": {"cell": {"a": 3.639, "c": 12.33}, "sites": [["Y", "2a", 0, 0, 0], ["In", "2c", "1/3", "2/3", 0.25], ["O", "2b", 0, 0, 0.25], ["O", "4f", "1/3", "2/3", 0.0789]], "relaxed_in": "r²SCAN", "starting_structure": "a calculated one from the Alexandria database"}, "ground_state": {"method": "r²SCAN", "program": "our DFT code", "energy_above_hull_meV_per_atom": 26, "magnetic_order": "none"}, "notes_on_the_results": {"notes": ["No conductivity was calculated, since the Boltzmann equation needs every phonon to be real.", "There are imaginary modes at 6 of the 8 wavevectors that were calculated. The lowest calculated mode is 122i cm⁻¹ at q = (1/4, 1/4, 0). It has 52% of its kinetic energy on O and 48% on Y, and moves the atoms mostly along c. O moves furthest. So the crystal would distort at 0 K, unless zero-point motion prevents it. Heat can make such a structure stable, which harmonic phonons can't show.", "The remaining notes are on the crystal's structure and ground state.", "Another structure of this formula, a measured one (COD 4031663) in space group P6_3cm, lies 22 meV per atom below the crystal."]}, "run_times": {"this_property": ["Our DFT code, r²SCAN single point (10 atoms, 256 k-points): 9 s on 4 vCPUs (AMD EPYC).", "Our DFT code, r²SCAN single point, 41 runs: from 9 s (10 atoms, 256 k-points) to 74 s (40 atoms, 64 k-points) on 16 vCPUs (AMD EPYC), summing to 22 min.", "Our DFT code, r²SCAN DFPT permittivity and Born charges with their ground state (10 atoms, 192 k-points, further k-points of its own for the field's response): 10 s on 16 vCPUs (AMD EPYC).", "phonopy, phonon spectrum and thermal properties from given force constants (10 atoms): 3 s on 4 vCPUs (Intel Xeon).", "phonopy, phonon density of states from given force constants (10 atoms): 2 s on 4 vCPUs (Intel Xeon).", "Together these used 5.9 vCPU-hours."]}}